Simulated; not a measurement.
{"formula": "C16H12O10", "space_group": "P-1", "property": "Bader charges", "method": {"name": "r²SCAN+rVV10, with Bader's analysis of the density", "program": "our DFT code", "known_error": "In our tests on over 100 crystals, our DFT code's and VASP's mean charges of an element differed by 0.01 e in the median, and by about 0.3 e at most, in perchlorates, where our DFT code's match a calculation with all the electrons."}, "notes": ["Sites are numbered by element in the order of the structure's list, and are given only where an element's atoms differ by 0.05 e or more.", "A Bader charge is not an oxidation state: in a salt it's usually smaller, and in an alloy it also counts how the atoms share the space.", "Our own script averages the atoms' charges, and gives any maximum of the density on a bond between two like atoms of a non-metal or metalloid to those atoms.", "The remaining notes are on the crystal's structure and ground state.", "In a crystal of molecules, the gap in r²SCAN+rVV10 was typically 35 to 45% narrower than by G₀W₀ in our tests."], "values": {"mean_charges_e": {"C": 0.48, "H": 0.39, "O": -1.24}, "charges_of_unlike_sites_e": {"C1": 1.7, "C2": 0.01, "C3": 0.0, "C4": 0.5, "C5": 0.0, "C6": 0.5, "C7": 1.67, "C8": 0.01, "C9": 0.01, "C10": -0.01, "C11": 0.0, "C12": 0.0, "C13": 0.0, "C14": 1.67, "C15": 0.01, "C16": 1.67, "H1": 0.12, "H2": 0.67, "H3": 0.1, "H4": 0.64, "H5": 0.63, "H6": 0.12, "H7": 0.11, "H8": 0.66, "H9": 0.68, "H10": 0.13, "H11": 0.12, "H12": 0.66, "O1": -1.23, "O2": -1.27, "O3": -1.25, "O4": -1.19, "O5": -1.26, "O6": -1.22, "O7": -1.25, "O8": -1.22, "O9": -1.22, "O10": -1.26}, "mean_basin_volumes_Å3": {"C": 8.6, "H": 3.8, "O": 16.9}}, "structure": {"cell": {"a": 7.363, "b": 8.537, "c": 12.769, "alpha": 73.22, "beta": 72.68, "gamma": 71.48}, "sites": [["C", "2i", 0.0214, 0.2499, 0.4559], ["C", "2i", 0.1019, 0.1159, 0.6407], ["C", "2i", 0.1335, 0.1078, 0.5293], ["C", "2i", 0.21, 0.9886, 0.7108], ["C", "2i", 0.2048, 0.7194, 0.9165], ["C", "2i", 0.2167, 0.8828, 0.9058], ["C", "2i", 0.2449, 0.4196, 0.0217], ["C", "2i", 0.2443, 0.5973, 0.0121], ["C", "2i", 0.2604, 0.9272, 0.9903], ["C", "2i", 0.2703, 0.972, 0.4876], ["C", "2i", 0.2893, 0.6396, 0.097], ["C", "2i", 0.2964, 0.8048, 0.086], ["C", "2i", 0.3518, 0.8548, 0.67], ["C", "2i", 0.3478, 0.8489, 0.1756], ["C", "2i", 0.3782, 0.8461, 0.5586], ["C", "2i", 0.471, 0.2948, 0.4864], ["H", "2i", 0.0017, 0.7761, 0.3281], ["H", "2i", 0.0064, 0.6497, 0.693], ["H", "2i", 0.1665, 0.6853, 0.8519], ["H", "2i", 0.1708, 0.4347, 0.8116], ["H", "2i", 0.2339, 0.4302, 0.6827], ["H", "2i", 0.2651, 0.0566, 0.9803], ["H", "2i", 0.2945, 0.9678, 0.4005], ["H", "2i", 0.2928, 0.2, 0.1223], ["H", "2i", 0.2671, 0.4898, 0.4501], ["H", "2i", 0.3188, 0.5448, 0.171], ["H", "2i", 0.4443, 0.7596, 0.7219], ["H", "2i", 0.4342, 0.7429, 0.3145], ["O", "2i", 0.0709, 0.2417, 0.3501], ["O", "2i", 0.1066, 0.634, 0.5071], ["O", "2i", 0.1269, 0.4742, 0.7413], ["O", "2i", 0.1751, 0.0133, 0.817], ["O", "2i", 0.2166, 0.3685, 0.9491], ["O", "2i", 0.2826, 0.3205, 0.1173], ["O", "2i", 0.3471, 0.9917, 0.1776], ["O", "2i", 0.3652, 0.397, 0.4156], ["O", "2i", 0.3956, 0.7157, 0.2551], ["O", "2i", 0.4449, 0.3136, 0.5824]], "relaxed_in": "r²SCAN+rVV10", "starting_structure": "a measured one from the Crystallography Open Database"}, "ground_state": {"method": "r²SCAN+rVV10", "program": "our DFT code", "energy_above_hull_meV_per_atom": 159, "magnetic_order": "none"}, "notes_on_the_results": {"notes": ["The remaining notes are on the crystal's structure and ground state.", "Its volume ends 6% smaller than in the measured structure from which it began. The calculation leaves out thermal and zero-point expansion."]}, "run_times": {"this_property": ["Our DFT code, r²SCAN+rVV10 single point with Bader charges (76 atoms, 60 k-points): 90 s on 16 vCPUs (Intel Xeon)."]}}